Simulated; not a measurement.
{"material": "amorphous Sc₀.₉Nd₀.₁O₁.₂₉N₀.₁₄ on GaN", "family": "amorphous insulators on GaN and silicon carbide", "design": {"channel": "GaN", "host": "Sc", "guest": "Nd", "share": 0.1, "nitrogen": 0.1}, "what": "one cell of amorphous Sc₀.₉Nd₀.₁O₁.₂₉N₀.₁₄", "formula": "Nd4Sc38N6O54", "method": "Quenched from the melt with the learned potential PET-MAD, which also gave the vibrations, and relaxed with its cell in r²SCAN (our DFT code). The gap with vibrations is from one snapshot, so its difference from the gap at rest is noisy. A gap is at Γ. It passes over one filled level for every 20 anions, and up to as many empty ones that are spread over fewer than ten atoms. The optical permittivity is from r²SCAN in VASP.", "check_against_measurements": {"summary": "Barriers for holes were compared with 18 photoemission values from three groups, mostly of simple oxides on GaN. A change of insulator within one group's values was 0.63 eV off, against 1.03 eV for predicting no change, but among the metal oxides alone it was hardly better than predicting no change. Barriers for electrons failed the same check (1.6 eV off, no better than no change), and oxynitrides, the interface's own dipole and the other properties are unchecked.", "properties": {"barrier for holes": {"bar": "missed, with an error in a change of 0.63 eV, where 0.5 was allowed and predicting no change gives 1.03", "least_change_taken_as_resolved": "0.65 eV"}}, "failed": {"barrier for electrons": "an error in a change of 1.63 eV, against a bar of 0.50 and 1.60 for predicting no change"}}, "known_limit": "Against 12 measured cases on GaN and SiC, ten of this method's conduction edges were within about 0.8 eV, as often high as low. MgO's was about 3 eV too low, and that of an oxide of Al and Ti 1.5 eV too high. So a change in the barrier for electrons between insulators was no better than predicting none. Where our DFT code holds a lanthanide's 4f shell in the core, it uses pslibrary's PAW files with an added f projector. That projector was set by agreement with VASP, so a repeat in VASP isn't wholly independent.", "caveats": ["The learned potential treated Nd as La. DFT has Nd with its 4f shell in the core, so the edges leave out any 4f levels.", "By our own rule, a cell is partly crystallised if its cations' strongest Bragg peak is over half a perfect crystal's. Glassy ones have 0.15 to 0.4 of it, and some lie between.", "The hybrid's gaps of these glasses can miss those of real films by about 2 eV either way. Silica's is 9.9 eV against a measured 8.9 (Afanas'ev and Stesmans, 2000), and MgO's barriers on GaN are 2.3 eV for holes and 0.1 for electrons, against a measured 1.2 and 2.8 (Supardan and colleagues, 2019)."], "quench_ps": 14.4, "partly_crystallised": false, "gap_ev": {"r2scan": 3.428, "hse06": 4.457, "dielectric_dependent_pbe0": 4.929, "dielectric_dependent_pbe0_with_vibrations": 4.977}, "cations": {"Nd": {"anions_around": 7.5, "median_bond_angstrom": 2.46}, "Sc": {"anions_around": 5.763, "median_bond_angstrom": 2.119}}, "largest_force_left_ev_angstrom": 0.062, "structure_from_learned_potential": {"lattice_angstrom": [[10.934, 0.0, 0.0], [0.0, 10.934, 0.0], [0.0, 0.0, 10.934]], "sites_fractional": [["O", 0.5109, 0.4414, 0.4658], ["O", 0.3474, 0.1795, 0.8864], ["Sc", 0.3036, 0.0899, 0.4652], ["O", 0.6517, 0.1161, 0.1506], ["Sc", 0.3068, 0.2744, 0.2224], ["Sc", 0.4063, 0.3726, 0.6002], ["N", 0.0635, 0.2572, 0.6659], ["Sc", 0.7976, 0.8646, 0.515], ["O", 0.92, 0.1602, 0.0983], ["O", 0.9833, 0.4449, 0.1164], ["Sc", 1.0, 0.63, 0.4788], ["O", 0.5622, 0.9047, 0.2312], ["Sc", 0.2114, 0.8088, 0.4608], ["O", 0.8362, 0.9323, 0.1052], ["O", 0.4602, 0.3294, 0.1288], ["Sc", 0.2367, 0.0713, 0.9821], ["Sc", 0.7102, 0.649, 0.826], ["Sc", 0.0403, 0.0711, 0.6848], ["O", 0.5374, 0.0023, 0.9413], ["Sc", 0.6553, 0.9349, 0.0752], ["O", 0.3653, 0.4182, 0.7812], ["Sc", 0.7342, 0.2164, 0.7815], ["Sc", 0.5719, 0.359, 0.2969], ["Nd", 0.4685, 0.0885, 0.7136], ["O", 0.1004, 0.3962, 0.8691], ["O", 0.6555, 0.8009, 0.9294], ["O", 0.6602, 0.2426, 0.4212], ["O", 0.7958, 0.7875, 0.703], ["N", 0.1561, 0.6844, 0.8334], ["N", 0.8534, 0.3216, 0.9033], ["Sc", 0.8056, 0.5117, 0.0399], ["N", 0.8887, 0.604, 0.8889], ["O", 0.1901, 0.1908, 0.3537], ["Sc", 0.6864, 0.6418, 0.3351], ["N", 0.2778, 0.5033, 0.5581], ["O", 0.6415, 0.7627, 0.4749], ["O", 0.1132, 0.9456, 0.07], ["O", 0.7327, 0.3686, 0.1661], ["O", 0.8116, 0.3045, 0.6339], ["N", 0.4645, 0.0019, 0.4956], ["Sc", 0.8476, 0.0756, 0.2498], ["Sc", 0.1898, 0.8518, 0.7263], ["Sc", 0.0779, 0.5583, 0.9544], ["Nd", 0.9464, 0.7858, 0.211], ["O", 0.6461, 0.5241, 0.7038], ["O", 0.3548, 0.059, 0.132], ["O", 0.44, 0.6452, 0.8524], ["Sc", 0.376, 0.5588, 0.4029], ["O", 0.6384, 0.5249, 0.9566], ["Sc", 0.7541, 0.2356, 0.0381], ["Sc", 0.9696, 0.709, 0.7485], ["O", 0.1931, 0.9938, 0.6012], ["O", 0.7924, 0.0617, 0.8911], ["O", 0.1693, 0.2086, 0.1084], ["O", 0.1271, 0.6916, 0.3462], ["O", 0.7868, 0.6369, 0.1801], ["O", 0.9047, 0.2257, 0.3618], ["O", 0.8664, 0.734, 0.4082], ["Sc", 0.9548, 0.0094, 0.9639], ["Sc", 0.8057, 0.1567, 0.5103], ["O", 0.9028, 0.0163, 0.5846], ["O", 0.9657, 0.5448, 0.6371], ["O", 0.3792, 0.7482, 0.387], ["Nd", 0.1269, 0.3479, 0.4857], ["O", 0.5665, 0.2985, 0.6824], ["O", 0.53, 0.5553, 0.264], ["Sc", 0.6759, 0.4097, 0.5585], ["O", 0.7462, 0.0102, 0.3972], ["Sc", 0.0253, 0.2873, 0.009], ["Sc", 0.549, 0.4219, 0.827], ["O", 0.3132, 0.2188, 0.6096], ["Sc", 0.4856, 0.8238, 0.5431], ["O", 0.2912, 0.9136, 0.8735], ["O", 0.2329, 0.5087, 0.0625], ["O", 0.0695, 0.7678, 0.5861], ["Sc", 0.214, 0.2794, 0.7845], ["Sc", 0.1997, 0.7925, 0.996], ["O", 0.086, 0.1356, 0.8855], ["O", 0.3203, 0.7637, 0.6272], ["Sc", 0.571, 0.0756, 0.3575], ["O", 0.2449, 0.9484, 0.3386], ["Sc", 0.9474, 0.3925, 0.7465], ["O", 0.0857, 0.6855, 0.0945], ["O", 0.7497, 0.4821, 0.4008], ["O", 0.4361, 0.2108, 0.3409], ["O", 0.0195, 0.9088, 0.8114], ["O", 0.2722, 0.445, 0.298], ["Sc", 0.3007, 0.5979, 0.7311], ["Sc", 0.7083, 0.9289, 0.7882], ["Sc", 0.4874, 0.1613, 0.0319], ["Sc", 0.87, 0.3904, 0.2906], ["O", 0.6045, 0.2546, 0.9163], ["Nd", 0.4358, 0.552, 0.0694], ["Sc", 0.131, 0.5398, 0.217], ["O", 0.6813, 0.074, 0.6729], ["O", 0.3674, 0.775, 0.0763], ["O", 0.0135, 0.4815, 0.3611], ["Sc", 0.466, 0.824, 0.8874], ["Sc", 0.1348, 0.0577, 0.2347], ["O", 0.9887, 0.9797, 0.3004], ["Sc", 0.3881, 0.8769, 0.232], ["O", 0.5346, 0.8756, 0.7219]]}, "structure_after_r2scan": {"lattice_angstrom": [[11.178, 0.019, 0.151], [0.019, 10.827, -0.18], [0.151, -0.18, 10.758]], "sites_fractional": [["O", 0.5186, 0.4469, 0.4658], ["O", 0.3516, 0.173, 0.8872], ["Sc", 0.2948, 0.084, 0.4749], ["O", 0.6508, 0.1195, 0.1521], ["Sc", 0.3121, 0.2688, 0.2238], ["Sc", 0.4101, 0.3611, 0.5898], ["N", 0.0678, 0.2549, 0.6621], ["Sc", 0.7831, 0.8732, 0.5221], ["O", 0.9195, 0.1589, 0.0935], ["O", 0.9877, 0.4472, 0.1119], ["Sc", 0.989, 0.633, 0.4755], ["O", 0.5597, 0.9132, 0.2374], ["Sc", 0.2049, 0.8076, 0.4641], ["O", 0.8327, 0.9303, 0.1046], ["O", 0.4601, 0.3339, 0.1233], ["Sc", 0.2376, 0.0658, 0.986], ["Sc", 0.7125, 0.6468, 0.8252], ["Sc", 0.0382, 0.0671, 0.6822], ["O", 0.5461, 0.0025, 0.9379], ["Sc", 0.6529, 0.9349, 0.0799], ["O", 0.3677, 0.413, 0.7757], ["Sc", 0.7391, 0.2128, 0.7778], ["Sc", 0.5762, 0.357, 0.29], ["Nd", 0.4762, 0.0904, 0.7127], ["O", 0.1044, 0.3948, 0.8714], ["O", 0.649, 0.796, 0.9333], ["O", 0.6667, 0.2467, 0.4186], ["O", 0.7931, 0.788, 0.7074], ["N", 0.1492, 0.6834, 0.8324], ["N", 0.8556, 0.3207, 0.9033], ["Sc", 0.8003, 0.5072, 0.0366], ["N", 0.8863, 0.5982, 0.8833], ["O", 0.1977, 0.1952, 0.3618], ["Sc", 0.6894, 0.6411, 0.3393], ["N", 0.2828, 0.4922, 0.5529], ["O", 0.6342, 0.7668, 0.4765], ["O", 0.1151, 0.9442, 0.0727], ["O", 0.7381, 0.3677, 0.1651], ["O", 0.8136, 0.3054, 0.6335], ["N", 0.458, 0.0021, 0.4946], ["Sc", 0.8447, 0.0779, 0.2457], ["Sc", 0.19, 0.8481, 0.737], ["Sc", 0.064, 0.5604, 0.9526], ["Nd", 0.9379, 0.7918, 0.2182], ["O", 0.6447, 0.5221, 0.7042], ["O", 0.356, 0.0723, 0.1353], ["O", 0.4312, 0.6413, 0.8576], ["Sc", 0.3814, 0.5552, 0.3994], ["O", 0.635, 0.5242, 0.9581], ["Sc", 0.7566, 0.2285, 0.0332], ["Sc", 0.9689, 0.7121, 0.7465], ["O", 0.1889, 0.9829, 0.5991], ["O", 0.7964, 0.0612, 0.8916], ["O", 0.1664, 0.212, 0.1131], ["O", 0.1144, 0.6988, 0.3423], ["O", 0.7895, 0.6382, 0.1816], ["O", 0.9076, 0.2297, 0.3569], ["O", 0.8594, 0.7416, 0.414], ["Sc", 0.958, 0.0011, 0.9657], ["Sc", 0.8143, 0.1596, 0.5046], ["O", 0.9023, 0.0198, 0.5813], ["O", 0.9728, 0.5383, 0.6308], ["O", 0.3725, 0.7461, 0.3848], ["Nd", 0.1268, 0.3579, 0.4863], ["O", 0.5672, 0.2937, 0.6744], ["O", 0.5371, 0.5552, 0.2637], ["Sc", 0.6777, 0.4066, 0.5543], ["O", 0.744, 0.0122, 0.3957], ["Sc", 0.0268, 0.2835, 0.0068], ["Sc", 0.5459, 0.4207, 0.8229], ["O", 0.3177, 0.2083, 0.6197], ["Sc", 0.4772, 0.823, 0.5445], ["O", 0.2914, 0.9025, 0.8837], ["O", 0.2378, 0.5639, 0.0516], ["O", 0.0693, 0.7621, 0.5878], ["Sc", 0.2171, 0.2717, 0.7833], ["Sc", 0.2107, 0.7658, 0.0087], ["O", 0.0945, 0.131, 0.8827], ["O", 0.3161, 0.7556, 0.6291], ["Sc", 0.5721, 0.0799, 0.3605], ["O", 0.2375, 0.9477, 0.3392], ["Sc", 0.9493, 0.3918, 0.7457], ["O", 0.0649, 0.6908, 0.0946], ["O", 0.7617, 0.488, 0.4058], ["O", 0.4437, 0.223, 0.3445], ["O", 0.0155, 0.9074, 0.806], ["O", 0.2781, 0.4558, 0.2793], ["Sc", 0.2975, 0.5909, 0.7332], ["Sc", 0.699, 0.9294, 0.7977], ["Sc", 0.4874, 0.1638, 0.026], ["Sc", 0.8765, 0.3938, 0.2865], ["O", 0.6084, 0.2535, 0.91], ["Nd", 0.4403, 0.5565, 0.0751], ["Sc", 0.1311, 0.5502, 0.2142], ["O", 0.6834, 0.0645, 0.6706], ["O", 0.3814, 0.7789, 0.0844], ["O", 0.0191, 0.4811, 0.3585], ["Sc", 0.4636, 0.821, 0.8914], ["Sc", 0.1296, 0.0607, 0.2401], ["O", 0.9828, 0.9874, 0.3009], ["Sc", 0.3893, 0.8802, 0.2424], ["O", 0.5289, 0.8749, 0.7223]]}, "run_times": ["r²SCAN and HSE06 on the channel's crystal in our DFT code (4 atoms): 11 s on 16 vCPUs (Intel Xeon).", "melt, quench and vibrations of the glass with PET-MAD, 6 runs (102 atoms): 1,463 to 1,666 s each on 4 vCPUs (AMD EPYC, Intel Xeon).", "r²SCAN relaxation of the glass in our DFT code, 6 runs (102 atoms): 196 to 900 s each on 16 vCPUs (AMD EPYC, Intel Xeon).", "levels of the glass in our DFT code, once with HSE06 and twice with dielectric-dependent PBE0, 6 runs (102 atoms): 392 to 574 s each on 16 vCPUs (Intel Xeon).", "melt and quench of the insulator on the channel with PET-MAD, 10 runs (293 atoms): 1,364 to 2,075 s each on 16 vCPUs (AMD EPYC).", "r²SCAN relaxation of the stack in our DFT code, 10 runs (383 atoms): 501 to 1,733 s each on 16 vCPUs (Intel Xeon)."]}